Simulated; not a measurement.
{"formula": "Sr2Pd4Ga3Sn", "space_group": "P-4m2", "property": "optical response and colour of a metal", "method": {"name": "r²SCAN", "program": "dft", "known_error": "In our tests on 21 metals, its reflectance near 633 nm missed the measured one by 4 percentage points in the median, but by 19 to 28 in copper, TiN and AuAl₂, and in an earlier test by 38 in VN."}, "notes": ["The spectrum is that of independent particles, without local fields or spin–orbit coupling. The free electrons' damping isn't calculated, but taken as 0.1 eV. The transitions between bands are smeared by 0.1 eV, and their lifetimes, which would smooth peaks and dips, are left out.", "A reflectance is a flat surface's at normal incidence, and the colour is that of its mirror reflection in daylight. They and ε are means over polarisations. The film is free-standing and has that mean ε, and the sunlight is AM1.5G. The sphere is far smaller than the wavelength, and a value for a range is a mean over photon energy.", "The lowest plasmon is taken as the first energy at which ε₁ rises through zero with an ε₂ under 2, or under 5 if that zero is sharp. The strongest peak of energy loss can lie far higher. Over 8 eV ε₁ often grazes zero, so the plasmon can be many eV wide, and another zero could have counted. Its energy hasn't been tested against measurement."], "structure": {"cell": {"a": 4.478, "c": 10.334}, "sites": [["Sr", "2g", 0, 0.5, 0.24], ["Pd", "1a", 0, 0, 0], ["Pd", "1b", 0.5, 0.5, 0], ["Pd", "2g", 0, 0.5, 0.6396], ["Ga", "1c", 0.5, 0.5, 0.5], ["Ga", "2g", 0, 0.5, 0.8845], ["Sn", "1d", 0, 0, 0.5]], "relaxed_in": "r²SCAN", "starting_structure": "a calculated one from the Alexandria database"}, "values": {"unscreened_plasma_energy_of_free_electrons_eV": 4.67, "least_unscreened_plasma_energy_over_polarisations_eV": 3.41, "polarisation_of_plasmon_and_onset": "across c", "lowest_plasmon_eV": 11.71, "interband_onset_eV": null, "reflectance_percent": {"450 nm": 53, "550 nm": 70, "633 nm": 75, "650 nm": 76}, "permittivity_at_633_nm": {"ε1": -14, "ε2": 9.8}, "interband_ε2": {"0.5 eV": 101, "0.75 eV": 51, "1 eV": 41, "1.25 eV": 28, "1.5 eV": 21, "2 eV": 9.0, "3 eV": 5.3, "5 eV": 5.7}, "plasmonic_quality_−ε1/ε2_at_633_nm": 1.4, "colour_CIELAB": {"L*": 87, "a*": -2, "b*": 14, "C*": 14}, "sunlight_absorbed_by_an_opaque_piece_percent": 28, "daylight_through_a_10_nm_film_percent": 41, "width_of_hyperbolic_range_eV": 0.0, "absorption_of_a_small_sphere_in_water_um2_per_um3": {"400 to 700 nm": 35, "700 to 1350 nm": 3.6}, "mean_interband_ε2_from_800_to_2500_nm": 44}, "ground_state": {"method": "r²SCAN", "program": "dft", "energy_above_hull_meV_per_atom": 34, "magnetic_order": "none"}, "notes_on_the_results": {"notes": ["The free electrons' plasma energy is 4.67 eV (5.2 across c and 3.4 along c). The plasmon is given for light polarised across c, where the crystal conducts best. That polarisation's ε₁ first rises through zero at 4.12 eV, but with an ε₂ of 4.1 that is too damped to count as a plasmon. With such a loss a zero counts only if its width is under a fifth of its energy, and this one's width is 2.64 eV. The lowest zero that is sharp, or has little loss, is the plasmon at 11.71 eV.", "Up to 8 eV, the mean ε₂ of the transitions between bands has a local peak of 6.2 at 5.2 eV. For light polarised across c, the ε₂ of the transitions between bands is already over 1 at 0.3 eV, the lowest energy that is looked at, so no onset is given. A clear window, in which it stays under 1 just above the plasmon, is looked for only where the plasmon lies under 5 eV.", "Between 0.5 and 5 eV, a small sphere of it in water absorbs with its most prominent peak at 2.76 eV, where its cross-section for each volume is 65 μm² per μm³ and ε is −3.5 + 4.5i for the polarisation that absorbs most. The sphere's plasmon needs ε₁ near −3.5 and a small ε₂.", "From 6.27 eV to 6.91 eV, ε₁ is negative for one polarisation and positive for another, and that is the widest of several such stretches. But to count as hyperbolic it has to be larger in size than ε₂ in both, and no such range is 0.05 eV wide. Within that stretch it comes nearest at 6.60 eV, where ε is 0.31 + 3.8i across c and −0.71 + 3.0i along c."]}, "run_times": {"this_property": ["r²SCAN single point with independent-particle optics (10 atoms, 294 k-points, 147-point k-mesh for the optics, 166 bands, k·p interpolation between the k-points): 3.4 min on 4 vCPUs (Intel Xeon)."]}}